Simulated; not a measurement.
{"formula": "La6RuRh", "space_group": "R-3", "property": "electric field gradients and quadrupole couplings", "method": {"name": "r²SCAN", "program": "dft", "known_error": "In our tests on 74 crystals, 83 quadrupole couplings of various elements lay typically 10% from the measured ones, and within 25% four times in five, though small ones can be far off."}, "notes": ["The gradients are for atoms at rest. Vzz is the tensor's principal value of largest size. A coupling is the size of eQVzz/h, for the isotope's tabulated quadrupole moment Q (Stone, IAEA, INDC(NDS)-0833, 2021)."], "caution": "Some of these results are doubtful; see the notes after them.", "structure": {"cell": {"a": 6.946, "c": 20.124}, "sites": [["La", "18f", 0.0039, 0.336, 0.5843], ["Ru", "3a", 0, 0, 0], ["Rh", "3b", 0, 0, 0.5]], "relaxed_in": "r²SCAN", "starting_structure": "a calculated one from the Alexandria database"}, "values": {"sites": {"La": {"Vzz_1e21_V_per_m2": -6.39, "asymmetry": 0.36, "Vzz_axis": "at 33° to its shortest bond (to Ru)", "isotope": "139La", "quadrupole_coupling_size_MHz": 31.8, "highest_NQR_line_MHz": 6.73}, "Ru": {"Vzz_1e21_V_per_m2": -0.09, "asymmetry": 0.0, "isotope": "101Ru", "quadrupole_coupling_size_MHz": 0.954, "highest_NQR_line_MHz": 0.286}, "Rh": {"Vzz_1e21_V_per_m2": 0.55, "asymmetry": 0.0}}}, "ground_state": {"method": "r²SCAN", "program": "dft", "energy_above_hull_meV_per_atom": 70, "magnetic_order": "none"}, "notes_on_the_results": {"notes": ["At Ru and Rh, a coarser mesh of k-points may change the gradient by up to a quarter, or by 0.04 × 10²¹ V/m² where it is small."]}, "run_times": {"this_property": ["r²SCAN single point with electric field gradients, 2 runs (8 atoms): 17 s (9×9×9 k-mesh) and 26 s (1,600 k-points) on 16 vCPUs (AMD EPYC)."]}}